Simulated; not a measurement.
{"formula": "Y3ScO6", "space_group": "R-3", "property": "core-level shift in X-ray photoemission", "of": {"line": "O 1s", "reference": "IrO₂, in space group 136"}, "method": {"name": "r²SCAN without spin–orbit coupling, with a core electron taken out of one atom in a supercell of 40 atoms, and the valence electrons relaxed (ΔSCF). Our own script subtracts the reference crystal's result", "program": "VASP 6.6.1, with our DFT code and pydefect 0.10.1 for a charged supercell's images", "known_error": "In our tests on 16 lines of oxides with a gap, 11 shifts were 0.4 to 1.5 eV above the measured ones, by 1.1 on average, and the others, which were Ti's and those of the narrow-gap Bi₂O₂Se, were up to 0.8 below them."}, "notes": ["The hole leaves the supercell charged. The screening part includes a correction of +0.65 eV for its periodic images, with the electrons' permittivity of 3.8 to 3.9 that our DFT code gives in r²SCAN.", "Counted from the valence band's top, as the known error's measurements of such crystals are too, a shift tells as much of that top as of the atom's charge. Counted from the Fermi level, as most spectra are, the line would lie higher by up to that top's real distance from the conduction band. The top is r²SCAN's, whose error differs between kinds of state, so a small shift between two crystals with unlike tops may be the functional's.", "The sites of O are numbered as the structure lists them, and a value without a site is the mean over its atoms.", "A positive shift is a higher binding energy than the reference's. The initial-state part is from the level's depth in the ground state, and the screening part is positive where the hole is screened less well than in the reference. Satellites, vibrations and surfaces are left out.", "The level's depth is from the crystal's own cell, and the screening part from two runs of the supercell with the same settings, with the hole and without. There the hole's atom is a species of its own, and the others may have softer PAW files.", "The reference was calculated at its measured structure.", "The remaining notes are on the crystal's structure and ground state.", "The gap in r²SCAN is typically 20 to 30% too narrow, by our tests."], "structure": {"cell": {"a": 9.444, "c": 10.956}, "sites": [["Y", "18f", 0.0412, 0.267, 0.2058], ["Sc", "3a", 0, 0, 0], ["Sc", "3b", 0, 0, 0.5], ["O", "18f", 0.0278, 0.1856, 0.8797], ["O", "18f", 0.0274, 0.2092, 0.4033]], "relaxed_in": "r²SCAN", "starting_structure": "a calculated one from the Materials Cloud three-dimensional crystals database, as copied in the data set Massive Atomic Diversity"}, "values": {"binding_energy_from_the_valence_band_top_eV": 527.42, "binding_energy_shift_eV": -2.58, "initial_state_part_eV": -4.26, "screening_part_eV": 1.68, "binding_energy_from_the_valence_band_top_by_site_eV": {"O1": 527.43, "O2": 527.41}, "binding_energy_shift_by_site_eV": {"O1": -2.57, "O2": -2.59}, "initial_state_part_by_site_eV": {"O1": -4.27, "O2": -4.25}, "screening_part_by_site_eV": {"O1": 1.7, "O2": 1.65}, "counted_from": "the valence band's top", "reference_counted_from": "the Fermi level"}, "ground_state": {"method": "r²SCAN", "program": "our DFT code", "energy_above_hull_meV_per_atom": 0, "magnetic_order": "none"}, "run_times": {"this_property": ["Our DFT code, r²SCAN DFPT permittivity and Born charges with their ground state (20 atoms, 54 k-points, 54-point k-mesh for the density and further k-points of its own for the field's response): 11 s on 16 vCPUs (AMD EPYC).", "pydefect, image-charge correction: 1 s on 4 vCPUs (Intel Xeon).", "Its runs, timed or not, include those on its reference."]}}